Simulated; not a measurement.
{"formula": "Fe2MnAl", "space_group": "F-43m", "property": "relaxed structure and formation energy", "method": {"name": "r²SCAN", "program": "dft", "known_error": "On magnetic metals in our tests, it missed measured formation enthalpies by 0.08 eV per atom and volumes by 2% on average. Its competing phases and elements may have used any of our builds. Put on one zero, their energies agreed within 0.13 meV per atom in nine of ten, but about one magnetic run in fifty ended in another state."}, "notes": ["A learned potential took the relaxation's first steps, and DFT finished it. No distortion of lower symmetry was looked for, except any that an order of spins or orbitals brings, so the crystal may be unstable against one.", "The hull is built from a list of measured and predicted phases of these elements, in the same method. Most of those were relaxed by a learned potential and then loosely by DFT, which in a few left the potential's cell as it was.", "In our tests the cohesive energies of 22 transition metals missed by 0.4 eV per atom on average, and a compound carries its elements' errors in proportion.", "The states at the Fermi level are averaged over about 0.1 eV.", "A label such as Fe1 counts that element's sites, in the structure's order.", "The relaxed crystal is itself among the listed phases, one from the Materials Project.", "r²SCAN puts the magnetic metals Cr, Fe and Co too low in energy beside many of their compounds, so one that has been made can seem unstable, most of all where that element is among its competing phases. In our tests, the formation energies of CoSb, Co₂P, Zr₂Co, HfCo₂, FeGe, FeSi and Cr₃Si lay about 0.1 to 0.2 eV per atom above measured ones, but those of Pt's alloys with Cr or Fe (CrPt₃, FePt, FePt₃ and Fe₃Pt) lay about as far below.", "r²SCAN can give a metal moments that are too large, or that the real one lacks, and can choose the wrong order."], "caution": "Some of these results are doubtful; see the notes after them.", "structure": {"cell": {"a": 5.86}, "sites": [["Fe", "4a", 0, 0, 0], ["Fe", "4c", 0.25, 0.25, 0.25], ["Mn", "4b", 0.5, 0.5, 0.5], ["Al", "4d", 0.75, 0.75, 0.75]], "relaxed_in": "r²SCAN", "before_relaxation": {"source": "a calculated one from the Alexandria database", "space_group": "Imm2", "cell": {"a": 2.945, "b": 4.057, "c": 8.051}, "sites": [["Fe", "2a", 0, 0, 0], ["Fe", "2b", 0, 0.5, 0.2664], ["Mn", "2a", 0, 0, 0.5224], ["Al", "2b", 0, 0.5, 0.7571]]}}, "values": {"formation_energy_eV_per_atom": -0.173, "energy_above_hull_meV_per_atom": 14, "cohesive_energy_eV_per_atom": 4.21, "band_gap_eV": 0.0, "states_at_fermi_level_per_eV_per_atom": 0.32, "unenhanced_sommerfeld_coefficient_mJ_per_K2_per_mol_of_atoms": 0.76, "density_g_per_cm3": 6.39, "volume_Å3_per_atom": 12.58, "magnetic_order": "ferromagnetic", "kind_of_order_is_decided_in_this_method": true, "net_moment_μB_per_formula_unit": 8.08, "dimensions_of_bonding": 3, "is_polar": false, "nearest_neighbours_Å": {"Fe–Al": 2.54, "Fe–Fe": 2.54, "Fe–Mn": 2.54}, "neighbours": {"Fe1": "4 Fe at 2.54 Å, 4 Al at 2.54 Å and 6 Mn at 2.93 Å", "Fe2": "4 Mn at 2.54 Å, 4 Fe at 2.54 Å and 6 Al at 2.93 Å", "Mn": "10 Fe (4 at 2.54 and 6 at 2.93 Å) and 4 Al at 2.54 Å", "Al": "10 Fe (4 at 2.54 and 6 at 2.93 Å) and 4 Mn at 2.54 Å"}, "lowest_mixture_of_other_formulas": [{"formula": "Fe3Al", "space_group": "R-3m", "share_of_atoms": 0.667, "formation_energy_eV_per_atom": -0.188, "structure_is_from": "our own calculations"}, {"formula": "Mn3Al", "space_group": "I4/mmm", "share_of_atoms": 0.333, "formation_energy_eV_per_atom": -0.186, "structure_is_from": "our own calculations"}], "energy_above_that_mixture_meV_per_atom": 14}, "measured": ["Measured on MnAlFe2 (Fm-3m): saturation moment per atom 0.395 μB (magnetization).", "Measured on MnFe2Al (Fm-3m): saturation moment per atom 0.3425 μB (2 K, spontaneous magnetization)."], "notes_on_the_results": {"notes": ["The crystal's relaxation moved far from the starting structure.", "The crystal's relaxation began in space group Imm2 with 4 atoms in the primitive cell, and ended within 0.03 Å of the higher symmetry of space group F-43m.", "The formation energy is relative to ferromagnetic bcc Fe, antiferromagnetic δ-Mn (lower in r²SCAN than its usual form) and fcc Al.", "Another structure of this formula, one from the Materials Project in space group I4/mmm, lies 71 meV per atom above the crystal."]}, "run_times": {"relaxation_and_ground_state": ["The learned potential PET-OMat, first guess at the structure, which DFT may not use (4 atoms): 7 s on 4 vCPUs (Intel Xeon).", "r²SCAN single point, 16 runs (spin-polarised): from 10 s (4 atoms, 1,024 k-points, light settings) to 55 s (8 atoms, 512 k-points, light settings) on 4 vCPUs (Intel Xeon), summing to 5.7 min.", "r²SCAN single point, 3 runs (spin-polarised): from 13 s (16 atoms, 256 k-points, light settings) to 44 s (16 atoms, 432 k-points) on 16 vCPUs (Intel Xeon), summing to 72 s.", "r²SCAN relaxation, 9 runs (spin-polarised): from 12 s (4 atoms, 9×9×9 k-mesh, 5 steps) to 73 s (16 atoms, 432 k-points, 8 steps) on 16 vCPUs (Intel Xeon), summing to 5.3 min.", "r²SCAN single point with band energies, 2 runs (4 atoms, 16×16×16 k-mesh, spin-polarised): 22 s (bands at 12 k-points) and 34 s (bands at 145 k-points) on 4 vCPUs (Intel Xeon).", "Together these used 2.2 vCPU-hours."]}}